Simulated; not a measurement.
{"formula": "HfZrRh2", "space_group": "Amm2", "property": "plasma frequency and Fermi velocity", "method": {"name": "r²SCAN", "program": "The DFT code and BoltzTraP2 26.3.1", "known_error": "In our tests on 28 metals, its plasma frequencies missed the measured ones by 13% in the median and were mostly too high, most of all in the magnets Fe and FeSn, at 1.7 and 2.6 times the measured."}, "notes": ["BoltzTraP2 interpolated the bands from 478 irreducible k-points. The sums over the Fermi surface are at 300 K, without spin–orbit coupling. The plasma frequency is Drude's, unscreened. All electrons are taken to have one mean free path λ, which isn't calculated. Correlations that make electrons heavier are left out."], "caution": "The crystal's structure or ground state is in some doubt; see the notes after the results.", "structure": {"cell": {"a": 4.462, "b": 3.177, "c": 10.025}, "sites": [["Hf", "2a", 0, 0, 0], ["Zr", "2b", 0.5, 0, 0.2815], ["Rh", "2a", 0, 0, 0.7324], ["Rh", "2b", 0.5, 0, 0.5463]], "relaxed_in": "r²SCAN", "starting_structure": "a calculated one from the Open Quantum Materials Database"}, "values": {"plasma_frequency_eV": 4.19, "rms_fermi_velocity_1e5_m_per_s": 4.35, "resistivity_times_mean_free_path_1e-16_ohm_m2": 12.9, "lowest_plasma_frequency_eV": 3.31, "highest_plasma_frequency_eV": 4.98, "resistivity_times_mean_free_path_along_best_axis_1e-16_ohm_m2": 9.28, "resistivity_times_mean_free_path_along_worst_axis_1e-16_ohm_m2": 20.0}, "ground_state": {"method": "r²SCAN", "program": "dft", "energy_above_hull_meV_per_atom": 54, "magnetic_order": "none"}, "notes_on_the_results": {"notes": ["The plasma frequency is 4.98 eV along a, 4.12 along b and 3.31 along c, with a root mean square of 4.19. On their own k-mesh, these sums have 0.63 states per eV and atom at the Fermi level.", "The resistivity times λ is 9.28 × 10⁻¹⁶ Ω m² along a, 13.3 along b and 20.0 along c, with a harmonic mean of 12.9.", "The remaining notes are on the crystal's structure and ground state.", "The crystal lies 54 meV per atom above another structure of this formula, one from OQMD in space group Cmcm."]}, "run_times": {"this_property": ["r²SCAN single point with band energies, 3 runs (4 atoms, 576 k-points): from 12 s (bands at 192 k-points) to 42 s (bands at 478 k-points) on 4 vCPUs, summing to 84 s.", "BoltzTraP2, band interpolation and Boltzmann transport, 2 runs (4 atoms): 5 s (4 bands, 192 irreducible k-points) and 7 s (5 bands, 478 irreducible k-points) on 4 vCPUs (AMD EPYC).", "Together these used 6.4 vCPU-minutes."]}}